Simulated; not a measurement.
{"fragment": "H2", "formula": "H2", "covered_by": "Al*, 4 in the cell, or 3.9 a nm²", "face": "IrAl(110)", "about": "Part of a network of reactions for the thermal atomic layer deposition of IrAl on itself. The slab was cut from the crystal at rev-vdW-DF2's lattice (a = 3.006 Å), and is 6.5 Å thick, with its lowest 50% of atoms held and Al and Ir outermost. In rev-vdW-DF2 it had the lowest surface energy, by only 1 to 3%, of 8 endings of 5 low-index faces that aren't polar, each in its smallest cell, at chemical potentials midway between those of the film's equilibria with its two neighbouring solids. In rev-vdW-DF2's tests of this slab with Cl, CO and an adatom, a finer k-mesh than the energies' moved an energy of adsorption by up to 0.04 eV (2.2%), a wider cell (where the site was the same) by 0.02 eV (1.0%), and more held layers by 0.08 eV (4.1%), where the percentages are of those energies' mean size.", "method": "Plane-wave PAW DFT in our DFT code. rev-vdW-DF2 made the structures and vibrations, from starts that learned potentials proposed, and r²SCAN+rVV10, optB88-vdW and RPBE are single points on those structures. optB88-vdW is close kin to rev-vdW-DF2, so their agreement shows little. RPBE has no dispersion, so it binds large fragments too weakly, to the slab and to each other. A star marks what is adsorbed. Energies are electronic, with no zero-point energy unless they say so. PET-MAD ran with D3 dispersion. The slab is Al32Ir32, with its lowest 32 atoms held, in a cell of 1.02 nm² by 25 Å, with a dipole correction. Its k-mesh is 2×2 shifted for structures and 3×3 for energies, which are extrapolated from a Gaussian smearing of 0.2 eV. Each energy had a search for lower electronic states. rev-vdW-DF2's also tested for a magnet, and the other methods have spin only where it found one. In a bond or a structure the slab's atoms are marked (s) and the layer's (l), and z is from the slab's highest atom under the layer alone. Atoms count as bonded within 1.22 times the sum of their covalent radii plus 0.1 Å, and hollows of different stacking aren't told apart. Wavenumbers are with the slab held still, so by the reduced mass the stretch of a bond to one of its atoms is too low, by up to about half where that atom is much the lighter. The layer is held still too, so the stretch of a heavy atom's bond to one of its light atoms can be several times too low. The layer serves as the surface. Its atoms stay near their places in the lowest arrangement found in which all touch the slab, and none of the slab's moves by over about 1.8 Å. Each energy is taken against that layer alone. Whatever the equation names is added to the whole layer. Whether such a layer would form, or last at a process's temperature, isn't tested here.", "the_layer_alone_in_rev-vdW-DF2": {"copies_by_their_bonds": {"Al to 2 Al and 2 Ir": 4}}, "known_errors": ["Against 9 binding energies of H, O and small molecules on Ru, Rh and Ir, derived from measurements, the mean absolute error was 0.33 eV (29% of the mean size) in rev-vdW-DF2, 0.49 (43%) in r²SCAN+rVV10, 0.33 (29%) in optB88-vdW and 0.29 (25%) in RPBE. In rev-vdW-DF2, all of them were too strong. RPBE's error is mostly that of NH₃ and two alkanes, which it binds too weakly or not at all. In rev-vdW-DF2, 7 differences between them of over 0.2 eV (0.61 on average) were 25% off, and 100% had the right sign. So rev-vdW-DF2 missed our pass mark (0.2 eV and 25%, with differences under 50% off and 85% right in sign). Trends between faces are barely tested. No measured case had a halogen, a precursor or a large ligand, or was on Mo or a compound.", "That check is of clean faces. Among spectators only two values were checked, water's binding among O on Ru and CO's barrier to burning among O on Rh (with 0.44 of a layer, against the measured 0.5), and the mean absolute error was 0.18 eV (20% of the mean size) in rev-vdW-DF2, 0.33 (37%) in r²SCAN+rVV10, 0.18 (21%) in optB88-vdW and 0.27 (30%) in RPBE. These are too few for a pass.", "A lower arrangement may exist. A fragment that is no step's reactant has seldom had such a start.", "Of 161 random states and tops on covered faces, a search twice as long from another seed found one lower by over 0.1 eV for 29 (18%), by 1.12 eV at most, and only a higher one for 25. It found one for 1 of the 2 that had none.", "In 14 random cases with no spin in the narrower cells, VASP's r²SCAN+rVV10 gave the saddles' heights over their two ends within 0.008 eV of this program's on average (1.0% of their mean size), and 0.04 eV at worst."], "search": "The learned potential PET-MAD relaxed 40 starts, and then 16 changes to the lowest. The starts brought the free molecule down onto the layer, so a lower form may lie behind a barrier. Another learned potential relaxed the lowest again, with more starts. DFT relaxed 5 of the proposed structures.", "reaction": "H2(g) → H2*", "its_energy_eV": {"covered": {"rev-vdW-DF2": -0.06, "r²SCAN+rVV10": -0.06, "optB88-vdW": -0.08, "RPBE": 0.01, "range": "0.09 eV, of values near zero (0.02 eV without RPBE)", "signs": "too near zero to tell"}, "clean": {"rev-vdW-DF2": -0.04, "r²SCAN+rVV10": -0.04, "optB88-vdW": -0.06, "RPBE": 0.01}}, "rise_from_the_clean_face_eV": {"rev-vdW-DF2": -0.02, "r²SCAN+rVV10": -0.02, "optB88-vdW": -0.02, "RPBE": 0.01, "range": "0.03 eV, of values near zero (0.00 eV without RPBE)", "signs": "too near zero to tell"}, "in_rev-vdW-DF2": {"bonded": "no bond to the slab", "bonded_on_the_clean_face": "no bond to the slab", "bonds_to_the_slab_Å": "none, and the nearest contact is 3.40 Å", "own_bonds_Å": {"H1–H2": 0.75}, "bader_charge_e": -0.03, "bader_charges_e": {"H1": -0.01, "H2": -0.01}, "work_function_eV": {"the_layer_alone": 4.16, "with_it": 4.15}, "wavenumbers_cm-1": "64 118 127 147 160 4255", "structure_Å": "H1 0.00 0.00 3.35; H2 -0.44 0.30 3.87"}, "doubts": ["Some of these results are doubtful; see the notes after them."], "notes_on_the_results": {"doubts": ["On PET-MAD 17 of 40 starts of H2* on the clean face broke up, so it may split as it lands. Its state is only the lowest that stayed whole."]}, "run_times": ["a search for a fragment's layers with the learned potential PET-MAD (84 atoms): 885 s on 16 vCPUs (AMD EPYC).", "anneals by molecular dynamics, and relaxations with a learned potential, and not DFT (68 atoms): 103 s on one shared H100.", "relaxations with a learned potential, and not DFT, 2 runs (68 to 70 atoms): 1 to 4 s each on one shared H100.", "rev-vdW-DF2 relaxation of a slab in our DFT code, 9 runs (68 to 70 atoms): 38 to 204 s each on 16 vCPUs (AMD EPYC, Intel Xeon).", "rev-vdW-DF2 single point on a slab in our DFT code, with a search for lower electronic states, 4 runs (68 to 70 atoms): 30 to 255 s each on 16 vCPUs (AMD EPYC, Intel Xeon).", "a search for a fragment's poses with the learned potential PET-MAD (70 atoms): 118 s on 16 vCPUs (Intel Xeon).", "r²SCAN+rVV10 single point on a slab in our DFT code, with a search for lower electronic states, 2 runs (68 to 70 atoms): 124 to 339 s each on 16 vCPUs (AMD EPYC, Intel Xeon).", "optB88-vdW single point on a slab in our DFT code, with a search for lower electronic states, 2 runs (68 to 70 atoms): 38 to 75 s each on 16 vCPUs (AMD EPYC, Intel Xeon).", "RPBE single point on a slab in our DFT code, with a search for lower electronic states, 2 runs (68 to 70 atoms): 22 to 27 s each on 16 vCPUs (AMD EPYC).", "rev-vdW-DF2 force constants of an adsorbate by finite differences in our DFT code (70 atoms): 123 s on 16 vCPUs (AMD EPYC)."]}